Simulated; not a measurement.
{"formula": "Tl4HgU3O12", "space_group": "Im-3m", "property": "orbital make-up of the electronic states", "method": {"name": "r²SCAN, with Löwdin's projections of the states", "program": "our DFT code", "known_error": "In our tests on 61 crystals, our DFT code and VASP agreed within 0.05 eV on a centre and 1 point on a share nine times in ten, but another choice of orbitals often changes a share by 10 to 60% of itself, and typically moves a centre by 0.1 eV, or by 0.3 for an early metal's d and 0.7 for a metal's p."}, "notes": ["Our DFT code projects the states on free atoms' orbitals, made orthogonal by Löwdin's method, and our own script averages over energy, so counts and shares are approximate.", "A shell's centre is the mean energy of the middle 80% of its filled states, over all its element's atoms, and its marks are the means around their 10% and 90% points. Its count includes its share of the bonds, so a formally empty shell has one too.", "What a shell has below the lowest energy that is counted, as in the 2s bands of N, O and F, is left out, so its count can be short.", "Energies are from the valence-band top, and states are counted down to −12 eV, or −17 for Tl 6s and Hg 5d. A shell may have gaps between its marks, so its centre is a mean and needn't be a level. Weight in a distant band can pull a mark far out, and the centre too.", "In reality the 5f states of U are much changed by spin–orbit coupling and by correlation, which are left out, so their figures are only a rough guide.", "The shares of the highest filled and the lowest empty state are means over any states that are degenerate with them. Those within 0.3 eV can differ, since a flatter band nearby can outweigh that state.", "The rest of the states lies in shells that aren't named, such as most elements' outer s, or in no orbital, as between the atoms. Most metals' empty p shells aren't projected on, so their neighbours' counts and shares take in part of that weight.", "The d shell of U is wide enough to take in part of the neighbours' states, so its weight in the filled states can be too high.", "These states are calculated without spin–orbit coupling, which would split Hg 5d and Tl 6p.", "The remaining notes are on the crystal's structure and ground state.", "Where empty 5f levels set the gap, that in r²SCAN can be far narrower than a hybrid functional's, and we haven't tested it against measurement.", "With spin–orbit coupling a gap in r²SCAN is usually too narrow, so it needn't be nearer the real one than the gap without."], "structure": {"cell": {"a": 8.677}, "sites": [["Tl", "8c", 0.25, 0.25, 0.25], ["Hg", "2a", 0, 0, 0], ["U", "6b", 0, 0.5, 0.5], ["O", "12d", 0.25, 0, 0.5], ["O", "12e", 0.2758, 0, 0]], "relaxed_in": "r²SCAN", "starting_structure": "a calculated one from the Alexandria database"}, "values": {"filled_shells": {"Tl 6s": {"electrons_per_atom": 1.8, "centre_eV": -2.69, "lower_mark_eV": -5.1, "upper_mark_eV": -0.5}, "Tl 6p": {"electrons_per_atom": 0.5, "centre_eV": -2.95, "lower_mark_eV": -4.9, "upper_mark_eV": -1.0}, "Hg 5d": {"electrons_per_atom": 9.9, "centre_eV": -5.25, "lower_mark_eV": -5.9, "upper_mark_eV": -2.9}, "U 6d": {"electrons_per_atom": 1.8, "centre_eV": -3.7, "lower_mark_eV": -5.2, "upper_mark_eV": -2.0}, "U 5f": {"electrons_per_atom": 2.5, "centre_eV": -2.07, "lower_mark_eV": -3.4, "upper_mark_eV": -0.7}, "O 2p": {"electrons_per_atom": 4.6, "centre_eV": -2.25, "lower_mark_eV": -4.4, "upper_mark_eV": -0.7}}, "shares_within_0.3_eV_of_the_valence_band_top_percent": {"O 2p": 61, "U 5f": 14, "Tl 6s": 13, "Hg 5d": 4, "Tl 6p": 1, "the rest": 6}, "shares_within_0.3_eV_of_the_conduction_band_bottom_percent": {"U 5f": 97, "Tl 6p": 1, "Tl 6s": 1}, "shares_of_the_highest_filled_state_percent": {"O 2p": 57, "Tl 6s": 30, "U 5f": 9, "the rest": 4}, "shares_of_the_lowest_empty_state_percent": {"U 5f": 97, "Tl 6p": 3}}, "ground_state": {"method": "r²SCAN", "program": "our DFT code", "energy_above_hull_meV_per_atom": 14, "magnetic_order": "none"}, "run_times": {"this_property": ["Our DFT code, r²SCAN single point with density of states (20 atoms, 4×4×4 k-mesh, 9×9×9 k-mesh for the density of states): 32 s on 16 vCPUs (Intel Xeon)."]}}